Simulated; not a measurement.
{"formula": "RbSm3F10", "space_group": "Fm-3m", "property": "surface energy and band edges", "of": {"face": "(1 1 0)", "termination": "F (out of 5 F), with 2 F at 0.45 Å, 2 Sm at 0.60 Å, 4 F (out of 5 F) at 1.39 Å and Rb2Sm2F6 at 2.79 Å beneath it as cut"}, "method": {"name": "r²SCAN on a slab, with HSE06 for the band edges that are marked so", "program": "our DFT code", "known_error": "In our tests on ten faces, ionisation energies were on average 0.4 eV off in HSE06 and 0.8 in r²SCAN, and up to 1.1 and 1.7 too low (MgO), and seven faces' affinities 0.3 and 0.4 eV off on average, and up to 0.9 and 1.2; the surface energy is untested."}, "notes": ["The band edges are the crystal's own, and leave out the face's states in the gap.", "The cut isn't flat, but goes round some atoms.", "The cut breaks 12.0 Rb–F (3.29 Å) and 12.0 Sm–F (2.41 Å) bonds per nm², for the two new faces together.", "The band edges leave out the 4f levels of Sm, which may really lie in the gap and set the ionisation energy or the affinity.", "The slab is bare and stoichiometric. A learned potential (PET-OMat) chose its cut and starting positions, from which r²SCAN relaxed it, with its middle held. A reconstruction may have been missed.", "The remaining notes are on the crystal's structure and ground state.", "Sm is calculated as trivalent, with its 4f electrons held in the core, so their moment and levels are left out. Its PAW file is pslibrary's, regenerated with an added f projector that was set by agreement with VASP.", "Sm's empty 4f level may really lie below the conduction band, and narrow the gap.", "The gap in r²SCAN is usually too narrow, unless a real 4f level lies inside it."], "caution": "Some of these results are doubtful; see the notes after them.", "structure": {"cell": {"a": 11.871}, "sites": [["Rb", "8c", 0.25, 0.25, 0.25], ["Sm", "24e", 0.2604, 0, 0], ["F", "32f", 0.3892, 0.3892, 0.3892], ["F", "48h", 0, 0.1659, 0.1659]], "relaxed_in": "r²SCAN", "starting_structure": "a measured one from the Crystallography Open Database", "slab": {"atoms": 140, "thickness_A": 21.0, "surface_cell": {"a": 8.39, "b": 11.87, "gamma": 90.0}}}, "values": {"surface_energy_J_per_m2": 0.65, "ionisation_energy_eV": 7.86, "electron_affinity_eV": 0.36, "ionisation_energy_hse06_eV": 8.9, "electron_affinity_hse06_eV": -0.1, "gap_at_face_eV": 6.73, "filled_surface_states_above_valence_top_eV": 0.19, "empty_surface_states_below_conduction_bottom_eV": 0.59, "tensile_surface_stress_averaged_over_directions_N_per_m": 0.9, "outer_atoms_move_out_from_slab_middle_A": {"F": 0.03}}, "ground_state": {"method": "r²SCAN", "program": "our DFT code", "energy_above_hull_meV_per_atom": 0, "magnetic_order_without_4f_moments": "none"}, "notes_on_the_results": {"notes": ["The lowest of the face's empty states lies only 0.95 eV under the vacuum level, and so may reach well outside the face.", "The gap is wider than any in our tests, so the band edges may be off by more than in those."]}, "run_times": {"this_property": ["The learned potential PET-OMat, first guess at the structure, which DFT may not use (28 atoms): 6 s on 4 vCPUs (AMD EPYC).", "The learned potential PET-OMat, screening and relaxations of candidate slabs, 4 runs: from 2.0 min (at most 128 atoms, 1 face) to 5.9 min (at most 200 atoms, 2 faces) on 16 vCPUs (AMD EPYC), summing to 16 min.", "Our DFT code, r²SCAN relaxation in a fixed cell, 6 runs (4 k-points, cell with vacuum): from 12 s (84 atoms, 4 steps) to 76 s (84 atoms, 5 steps) on 16 vCPUs, summing to 4.2 min.", "Our DFT code, r²SCAN single point, 7 runs (cell with vacuum): from 9 s (56 atoms, 9 k-points) to 88 s (140 atoms, 6 k-points) on 16 vCPUs, summing to 3.0 min.", "Our DFT code, r²SCAN single point, 5 runs: from 33 s (28 atoms, 36 k-points) to 63 s (56 atoms, 4 k-points, cell with vacuum) on 4 vCPUs (Intel Xeon), summing to 3.5 min.", "Our DFT code, r²SCAN single point with band energies, 3 runs (cell with vacuum): from 21 s (84 atoms, 9 k-points, bands at 7 k-points) to 95 s (140 atoms, 6 k-points, bands at 14 k-points) on 16 vCPUs (AMD EPYC), summing to 2.7 min.", "Our DFT code, r²SCAN single point with band energies (28 atoms, 16 k-points, bands at 1 k-point): 14 s on 4 vCPUs (Intel Xeon).", "Our DFT code, HSE06 single point, 3 runs: from 30 s (28 atoms, 16 k-points) to 18 min (56 atoms, 4 k-points, cell with vacuum) on 16 vCPUs (AMD EPYC), summing to 23 min.", "Our DFT code, HSE06 single point (84 atoms, 4 k-points, cell with vacuum): 47 min on 32 vCPUs (Intel Xeon).", "Together these used 39 vCPU-hours.", "These runs were for 3 cuts of its faces together."]}}